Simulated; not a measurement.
{"material": "amorphous Si₆₂N₃₈ at 2.332 g/cm³", "nominal_atomic_percent": {"N": 38.0, "Si": 62.0}, "how_its_cells_were_made": "Learned potentials (NEPs) cooled 6 melts of about 100 atoms (starting temperature 3200 to 3700 K) at 5.7 to 23 K/ps, at the stated density. Of several coolings of each, the amorphous one of lowest energy was annealed by the learned potential PET-MAD. The amorphous ones were 6 from NEP89. VASP, in r²SCAN+rVV10 without spin, then relaxed each glass's atoms at 0 K. Springs hindered gas molecules from forming while it was hot. The density is an input. So fast a quench leaves far more dangling bonds than a real film has, and the composition may really crystallise or unmix.", "cell": "Number 3 of 6. One cell's values scatter about the glass's.", "atoms_in_the_cell": {"N": 38, "Si": 62}, "structure": {"method": "A learned potential's quench, last relaxed in r²SCAN+rVV10 by our DFT code.", "cubic_cell_side_angstrom": 11.742, "positions_angstrom": {"N": [[2.96, 10.95, 5.84], [5.54, 6.25, 5.6], [6.03, 4.85, 3.06], [0.79, 6.3, 6.32], [7.79, 4.38, 7.95], [10.89, 4.9, 0.35], [5.52, 3.41, 5.38], [10.22, 4.82, 6.95], [3.22, 4.91, 6.18], [1.05, 0.51, 7.52], [7.63, 7.32, 4.07], [4.97, 3.36, 8.12], [10.39, 10.85, 8.41], [7.06, 2.36, 9.8], [0.07, 1.33, 10.03], [4.85, 0.9, 4.29], [1.09, 3.99, 4.35], [7.84, 5.13, 5.28], [6.98, 3.6, 0.62], [8.75, 4.91, 2.57], [10.35, 2.01, 7.79], [11.54, 3.98, 9.48], [3.68, 3.68, 1.87], [2.39, 2.55, 9.02], [10.23, 6.36, 4.66], [1.65, 3.35, 11.6], [0.95, 9.21, 7.32], [7.12, 2.35, 3.2], [6.58, 5.0, 9.97], [3.23, 2.04, 6.32], [0.89, 3.39, 6.97], [5.16, 5.72, 0.6], [3.26, 7.98, 6.2], [10.11, 7.82, 7.28], [7.79, 0.92, 0.48], [9.5, 2.8, 11.05], [4.42, 3.36, 10.86], [2.05, 1.11, 3.87]], "Si": [[9.08, 11.48, 11.64], [3.1, 6.51, 3.2], [1.04, 2.84, 10.05], [8.81, 10.95, 9.34], [7.53, 0.87, 2.26], [6.53, 3.71, 8.82], [9.24, 1.77, 6.42], [11.14, 3.61, 7.82], [4.8, 0.12, 9.22], [11.27, 10.52, 5.16], [1.18, 5.16, 3.01], [1.35, 10.82, 6.54], [10.16, 4.34, 10.54], [3.31, 3.02, 0.42], [4.55, 5.08, 2.12], [8.21, 5.56, 9.43], [10.59, 1.46, 11.26], [3.31, 0.8, 5.07], [3.82, 6.45, 5.51], [4.24, 3.48, 6.53], [4.09, 2.5, 9.37], [0.49, 4.0, 1.03], [10.77, 6.36, 6.33], [9.76, 0.31, 2.69], [5.73, 10.46, 7.46], [10.9, 9.46, 7.26], [8.42, 7.49, 7.89], [1.85, 0.54, 2.18], [2.22, 10.25, 0.84], [10.58, 0.96, 4.73], [7.06, 0.84, 8.97], [6.22, 9.18, 11.3], [6.12, 4.85, 4.75], [3.97, 0.69, 1.07], [7.27, 3.9, 2.31], [6.16, 1.95, 4.7], [6.72, 8.15, 2.79], [7.15, 6.92, 5.74], [11.54, 1.73, 1.76], [7.82, 2.44, 11.37], [7.2, 9.26, 8.99], [8.1, 9.15, 1.14], [5.32, 11.68, 2.88], [0.71, 2.29, 4.02], [7.13, 0.71, 6.59], [5.76, 4.45, 11.37], [2.73, 8.81, 2.71], [4.87, 9.46, 3.59], [11.24, 6.8, 3.25], [11.3, 0.66, 8.46], [6.21, 7.1, 0.74], [1.9, 2.04, 7.43], [1.49, 4.67, 5.96], [9.79, 5.85, 1.4], [4.34, 10.7, 11.24], [10.24, 10.1, 1.41], [8.42, 7.08, 11.66], [8.65, 4.12, 6.55], [1.49, 7.96, 6.17], [0.68, 8.77, 4.01], [8.72, 5.94, 3.96], [4.1, 9.57, 5.86]]}}, "density": {"method": "It's an input.", "g_per_cm3": 2.33}, "pressure": {"method": "The static pressure at that density, in r²SCAN+rVV10 by our DFT code.", "known_error": "It was within 1.5 GPa of VASP's in 19 films. It depends on the quench, and isn't a prediction of a deposited film's stress.", "gpa": -5.5}, "thermal_conductivity": {"method": "Calculated by the harmonic theory of Allen and Feldman, in r²SCAN+rVV10 without spin, by our plane-wave PAW DFT code. That relaxed the cell's atoms again at its volume, to 0.003 eV/Å, and found its force constants by perturbation theory, at 500 eV and the k-point (¼, ¼, ¼). They were interpolated to 4×4×4 wavevectors, with the long-ranged forces of the Born charges. A mode's diffusivity sums its couplings to the others by the heat flux, and we gave that sum's delta function a Gaussian's standard deviation of 1.4 meV, which is four spacings of the lower half of the modes. The modes have Bose–Einstein statistics, and the structure is frozen at every temperature. Anharmonicity, the long free paths of sound waves, any electrons' heat and a film's interfaces are left out.", "known_error": "It failed its check, and can read far too low. For 17 films of silicon nitride, silicon and carbon at room temperature, it gave a median 0.7 of the measured value, and 0.4 to 1.0 for eight in ten. It told them apart no better than one constant does. Hydrogenated silicon came out at a third of the measured value, and a bulk diamond-like carbon at under a tenth. Three carbon films read 0.8 to 1.5 at room temperature, and 0.4 to 0.9 at 100 K.", "cautions": ["Some of these results are doubtful; see the notes after them."], "at_300_k_w_per_m_k": 0.88, "along_x_y_and_z_at_300_k_w_per_m_k": [0.966, 0.792, 0.882], "by_temperature_w_per_m_k": {"100 K": 0.411, "150 K": 0.604, "200 K": 0.733, "250 K": 0.82, "300 K": 0.88, "400 K": 0.954, "500 K": 0.995, "600 K": 1.02}, "notes_on_the_results": {"cautions": ["In this cell, halving or doubling the Gaussian changes the value at 100 K by 17%."]}}, "dielectric_response": {"method": "Perturbation theory in r²SCAN+rVV10 by our DFT code, on a shifted 2×2×2 mesh, with the ions' part from the harmonic modes at Γ. One soft mode can dominate that part in a cell.", "known_error": "These weren't checked against measurements, and defect levels in a quenched cell's gap can inflate them. In 16 cells the electronic constant was a median 7% above that of a method in VASP, and the static one 11%.", "electronic_dielectric_constant": 8.34, "static_dielectric_constant": 11.9, "mean_born_charges_e": {"N": -2.97, "Si": 1.82}}, "notes_on_the_results": {"remarks": ["The cells that count have small voids, as 3% of their volume lies over 2.5 Å from any atom."]}, "run_times": ["r²SCAN+rVV10 relaxation, perturbation theory with a field and Allen–Feldman sums in our DFT code (100 atoms): 754 s on 16 vCPUs (AMD EPYC)."]}